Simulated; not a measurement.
{"formula": "Ca2HfZrO6", "space_group": "P2_1/c", "property": "point defect", "of": {"defect": "Nb on Zr's site"}, "method": {"name": "HSE06 supercell at one k-point, with the atoms held where r²SCAN left them after a search in PBEsol, and corrected for its size", "program": "VASP 6.6.1, with our DFT code for the band gap and the permittivities, and pydefect 0.10.1 for the correction"}, "notes": ["Charges from +1 to −3 were calculated, in a supercell of 80 atoms whose images lie 11.1 Å apart. There, at one mean-value k-point, away from Γ, VASP relaxed 21 defect structures with PBEsol, and then, with r²SCAN, the best at each charge that the defect held. A relaxation stops, often at its first step in the second functional, once it is predicted to gain under 4 meV more in the first or 8 meV in the second, and that gain is counted. One that runs out of steps may have up to 50 meV left. The size correction (after Kumagai and Oba) uses a static permittivity of 27 to 45 by axis.", "Each charge's spin was chosen at a k-point that splits degenerate levels, and in PBEsol unless another came close there, so a higher one may be the true one. Only the nearest neighbours are listed, so longer bonds may be left out.", "The remaining notes are on the crystal's structure and ground state.", "The gap in r²SCAN is typically 20 to 30% too narrow, by our tests."], "caution": "Some of these results are doubtful; see the notes after them.", "structure": {"cell": {"a": 5.567, "b": 5.753, "c": 9.737, "beta": 124.85}, "sites": [["Ca", "4e", 0.2367, 0.051, 0.7501], ["Hf", "2a", 0, 0, 0], ["Zr", "2d", 0.5, 0, 0.5], ["O", "4e", 0.1407, 0.2016, 0.4436], ["O", "4e", 0.2449, 0.6998, 0.444], ["O", "4e", 0.3549, 0.0401, 0.2489]], "relaxed_in": "r²SCAN", "starting_structure": "a calculated one from the Alexandria database"}, "values": {"host_band_gap_eV": 5.86, "stable_charges": [1, 0, -1, -2], "transition_levels": [{"charges": "+1/0", "above_valence_band_eV": 4.28, "below_conduction_band_eV": 1.58}, {"charges": "0/-1", "above_valence_band_eV": 4.85, "below_conduction_band_eV": 1.0}, {"charges": "-1/-2", "above_valence_band_eV": 5.65, "below_conduction_band_eV": 0.21}]}, "ground_state": {"method": "r²SCAN", "program": "our DFT code", "energy_above_hull_meV_per_atom": 0, "magnetic_order": "none"}, "notes_on_the_results": {"notes": ["VASP then ran HSE06 on five of the defect's structures and on the perfect cell, with the atoms held. Those are the states that were stable in r²SCAN or might become so, with any other spin that lay lowest in PBEsol but that neither of the two could hold, and the hybrid hasn't tested any other charge. The valence-band top is the perfect cell's highest level, moved by r²SCAN's step from its k-point to the true top, and the gap of 5.9 eV is HSE06's by our DFT code. These values leave out spin–orbit coupling, which narrows the ground state's gap by 0.03 eV.", "As the Fermi level rises through the gap, the defect's charge goes from +1 to 0, then −1, then −2. (+1/0) lies 4.28 eV above the valence-band top and 1.58 eV below the conduction-band bottom. (0/−1) lies 4.85 eV above the valence-band top and 1.00 eV below the conduction-band bottom. (−1/−2) lies 5.65 eV above the valence-band top and 0.21 eV below the conduction-band bottom.", "Counting from the valence-band top, the study from r²SCAN's energies, in the same gap, has (+1/0) at 4.42 eV; (0/−1) at 4.87 eV; (−1/−2) at 5.53 eV.", "At a charge of +1, it has 6 O at 2.02 Å, where Zr had 6 O at 2.10 Å. At a charge of 0, with one unpaired electron and 85% of the atoms' spin on one Nb, it has 6 O at 2.03 to 2.10 Å, where Zr had 6 O at 2.10 Å. At a charge of −1, with two unpaired electrons and 89% of the atoms' spin on one Nb, it has 6 O at 2.13 to 2.17 Å, where Zr had 6 O at 2.10 Å. At a charge of −2, with three unpaired electrons and 87% of the atoms' spin on one Nb, it has 6 O at 2.19 Å, where Zr had 6 O at 2.10 Å.", "In HSE06 some of the charge is in a band at a charge of −3, so that state is left out.", "Where Nb has a partly filled d or f shell, its levels are less sure, since its structures and spins come from semilocal functionals, and a hybrid too can misplace such a shell. That near the conduction-band bottom, and at so high a charge, (−1/−2) may not lie in the gap at all, given the error of the correction for the cell's size.", "In the study in r²SCAN, the last electron at a charge of −2 is bound hardly more deeply, if at all, than one that traps itself in the perfect crystal, which gains 0.20 eV with its self-interaction avoided. So it may belong or pass to the host, and that charge may not be stable. HSE06 often makes so wide a gap too narrow, by a few tenths of an eV or, in the widest, by over 2 eV, so levels may lie further from one edge or both than is given, and one just inside the true gap may be missed."], "on_the_method": {"known_error": "Twenty donors' levels were 0.13 eV from measured ones on average, but the eight deeper than 0.1 eV were 0.3 off and the worst 1.2."}}, "run_times": {"this_property": ["Our DFT code, r²SCAN single point (20 atoms, 36 k-points): 16 s on 4 vCPUs (Intel Xeon).", "Our DFT code, HSE06 single point with band energies (20 atoms, 24 k-points, bands at 3 k-points): 71 s on 16 vCPUs (AMD EPYC).", "Our DFT code, r²SCAN single point with band energies (20 atoms, 72 k-points, bands at 4 k-points): 28 s on 4 vCPUs (Intel Xeon).", "Our DFT code, r²SCAN DFPT Γ-point phonons, permittivity and Born charges with their ground state (20 atoms, 36 k-points, further k-points of its own for the field's response): 61 s on 16 vCPUs (AMD EPYC).", "pydefect, finite-size charge corrections, 28 runs: 1 to 3 s each on 4 vCPUs (AMD EPYC), summing to 59 s.", "Its runs, timed or not, include those on the perfect crystal, and the semilocal search for the defect's structures."]}}